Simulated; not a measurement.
{"material": "amorphous SiO₂/largely crystalline HfO₂ with an oxide layer of Sm, at 3.6×10¹⁴ cations/cm²", "family": "thinner and thicker dipole layers between amorphous silica and largely crystalline hafnia", "design": {"dopant": "Sm", "codopant": null, "share": 50, "cations": 4}, "added_cations_1e14_per_cm2": {"Sm": 3.63}, "method": "Learned potentials made this structure. NEP89 quenched the two films, and PET-MAD relaxed them, and then, with every mass set to 25 u, melted the middle of the stack at 5000 K, held it at 3200 K for 4.5 ps, cooled it to 1400 K in 9 ps and then to 100 K, and relaxed it. r²SCAN in our DFT code at 500 eV (PAW, Γ point, dipole correction) then relaxed it for up to 12 steps, towards 0.12 eV/Å. Atoms tagged 0 stayed where the potentials put them, and those tagged 2 moved as one body. The undoped stacks' and crystalline oxides' values were calculated beforehand in our DFT code, with the same PAW files. A threshold shift is the vacuum step of a blank, which is the same stack with a layer of HfO₂, less this stack's. The learned potential is poor for open 4f shells, so it melted Y in place of Sm, and only the DFT relaxation tells the two apart. There Sm is trivalent, with its 4f electrons held in the core, so their levels are left out of the gap. The blank's layer has as many cations as this one. What HSE06 adds to the blank is taken from a blank with eight. No cell was tested for whether bonds still join the silica to the hafnia.", "check_against_measurements": "At this dose the method failed its check. With La, Al and Y, mean shifts from the blank were 0.165 V off, where predicting no shift gives 0.166, though the three came out in the measured order. From the stack with no layer, which wasn't the check's zero, they were 0.05 V off. The measured values were interpolated or scaled from other doses, and the other elements and quantities are unchecked at this one. No measured shift was compared for Sm.", "limits": "There is no silicon channel, gate metal or fixed charge, and the layer was put at the interface by hand. The potentials have no explicit long-range electrostatics. PET-MAD's energies favour large dipoles more than r²SCAN's do, so it probably exaggerates differences between layers. The slab's free faces can set its gap. The melt's height is fixed by an assumed volume for each oxide, which the added thickness mostly repeats.", "note": "This is one small glass. Its step scatters from glass to glass by 0.6 to 1.2 V, depending on the layer, so only the mean of many is a prediction. A state's shares are as our DFT code divides it among the atoms, and another division would give other shares.", "caution": "Some of these results are doubtful; see the notes after them.", "zero_of_the_shifts": "The blank only adds HfO₂ to HfO₂, which should shift nothing, yet its vacuum step lies 0.21 ± 0.05 V from that of the stack with no layer, for an unknown cause. So the zero of these shifts is unsure by about that much, and those from the blank were mostly more negative than the measured ones.", "threshold_shift_of_all_cells_V": {"mean": -0.344, "standard_error": 0.074, "cells": 128, "mean_from_the_stack_with_no_layer": -0.13}, "r2SCAN": {"vacuum_step_hafnia_less_silica_eV": -1.563, "slab_gap_eV": 3.807, "highest_filled_state_shares": {"O": 0.95, "Si": 0.03, "Hf": 0.01, "Sm": 0.01}, "lowest_empty_state_shares": {"O": 0.38, "Si": 0.0, "Hf": 0.62, "Sm": 0.0}, "threshold_shift_V": 0.182, "largest_force_left_eV_per_angstrom": 0.835, "dopants": {"Sm": {"effective_coordination_number": 5.83, "oxygen_bond_angstrom": 2.329, "share_of_its_oxygens_on_Si": 0.29, "share_of_its_oxygens_on_Hf": 0.81}}, "Si_O_Si_bridges": 44, "oxygens_on_one_Si": 8, "O_O_bonds": 0}, "structure_from_the_learned_potentials": {"cell_angstrom": [10.5, 10.5, 28.0], "elements": "O O Si O O O O O O O Si O O O Si Si O O Si Si O O Si Si O O Si O Si Si O Si Si Si Si Si O Si Si O Si O Si O O O O O Si O O O O O O Si O O O O O O O Si O O Si O O O O O Hf O O Hf O O O O O Hf Hf Hf O Hf O O O O Hf O O O Hf O O Hf Hf O O O O O O O Hf O O O Hf Hf Hf O O O O O O O O Hf O O O Hf Hf Hf O Hf O Hf O O Hf O O O O Hf Hf Hf O O O O O Sm O Sm O Sm Sm O", "tags": "0101110100101101000010010111110001110000000001010000111101111101111110002112122122111122222122111122112112122111211221212211211212222112112212211111111111", "positions_angstrom": [[8.918, 8.432, 8.393], [3.561, 10.166, 12.4], [9.775, 1.052, 7.159], [8.057, 10.173, 10.141], [0.383, 9.759, 10.009], [5.718, 0.761, 11.05], [4.837, 8.443, 7.991], [9.386, 8.076, 11.092], [6.283, 1.078, 8.607], [0.777, 1.049, 6.572], [5.537, 7.847, 12.735], [5.702, 6.305, 5.562], [1.572, 0.962, 13.397], [4.615, 6.618, 9.957], [7.134, 6.383, 6.435], [2.103, 9.894, 13.256], [3.78, 4.45, 5.308], [2.109, 9.531, 5.447], [1.842, 8.138, 6.288], [5.511, 2.351, 7.961], [5.793, 8.747, 14.061], [2.535, 3.349, 7.261], [4.111, 5.93, 5.958], [8.691, 3.775, 10.549], [6.579, 3.515, 7.738], [0.914, 8.955, 12.688], [0.574, 0.901, 9.936], [2.289, 5.845, 11.344], [10.014, 8.021, 12.622], [9.32, 9.131, 9.863], [4.159, 5.885, 7.582], [8.142, 3.76, 7.46], [2.794, 3.078, 8.83], [0.124, 1.642, 13.008], [1.445, 4.412, 11.052], [6.432, 4.997, 12.52], [8.94, 2.442, 6.86], [2.239, 0.499, 6.145], [9.228, 8.556, 6.802], [8.087, 7.658, 6.033], [5.133, 6.892, 8.425], [8.111, 5.044, 6.435], [3.501, 2.99, 5.997], [4.367, 2.756, 9.03], [4.866, 2.257, 6.487], [10.264, 4.196, 10.973], [2.849, 6.98, 5.639], [4.936, 4.868, 11.829], [3.508, 9.333, 8.32], [3.264, 0.193, 7.426], [6.653, 6.576, 7.977], [2.259, 8.384, 7.857], [6.622, 6.621, 12.888], [10.256, 6.503, 13.073], [8.876, 8.645, 13.628], [4.634, 10.04, 11.157], [0.204, 7.961, 6.345], [2.034, 4.275, 9.534], [7.93, 2.274, 10.58], [4.073, 7.173, 12.553], [5.656, 8.798, 11.436], [2.154, 3.422, 12.07], [8.663, 4.085, 8.971], [7.064, 0.958, 10.095], [3.687, 9.792, 9.858], [7.691, 4.632, 11.533], [3.898, 6.076, 11.342], [1.901, 1.716, 9.424], [9.466, 0.862, 13.847], [9.102, 10.183, 6.55], [2.8, 1.732, 5.214], [9.939, 0.973, 8.779], [10.398, 7.959, 22.359], [6.112, 7.922, 16.605], [8.654, 2.663, 18.499], [6.898, 2.712, 22.362], [1.787, 5.114, 18.981], [1.651, 4.005, 22.733], [3.398, 1.236, 20.972], [5.138, 7.814, 19.05], [10.396, 9.211, 20.776], [3.398, 2.71, 22.359], [3.588, 9.195, 18.669], [1.773, 1.01, 17.216], [0.033, 1.455, 11.382], [1.724, 6.112, 16.972], [8.648, 1.566, 22.786], [3.398, 6.487, 20.974], [6.899, 6.486, 20.973], [8.646, 9.255, 22.734], [8.648, 5.374, 21.261], [8.285, 2.846, 15.75], [10.399, 6.489, 20.97], [1.647, 1.564, 22.784], [8.771, 0.92, 15.664], [1.786, 2.424, 15.981], [1.575, 5.356, 15.157], [8.925, 6.378, 17.561], [3.398, 7.96, 22.361], [5.148, 1.564, 22.785], [0.282, 7.521, 17.481], [8.259, 9.499, 16.422], [10.397, 1.238, 20.973], [1.628, 10.049, 18.996], [6.963, 5.495, 17.476], [5.148, 6.814, 22.786], [5.077, 6.527, 17.6], [6.897, 9.21, 20.777], [10.397, 3.961, 20.779], [8.674, 10.461, 19.167], [10.145, 9.305, 18.538], [6.232, 2.812, 15.419], [6.899, 7.959, 22.36], [8.6, 7.901, 18.752], [10.358, 4.88, 17.126], [5.144, 4.005, 22.734], [8.644, 4.006, 22.736], [3.578, 5.015, 17.051], [6.898, 1.237, 20.974], [5.097, 10.447, 19.159], [8.65, 6.814, 22.786], [5.148, 0.124, 21.261], [10.411, 0.311, 16.995], [1.702, 2.496, 18.656], [3.398, 3.96, 20.776], [3.358, 3.861, 18.643], [7.004, 3.852, 18.631], [1.647, 0.125, 21.258], [5.078, 4.948, 19.172], [5.148, 5.375, 21.261], [5.147, 9.254, 22.734], [8.646, 0.125, 21.26], [6.898, 3.959, 20.778], [2.659, 9.498, 14.69], [10.322, 3.612, 18.716], [1.646, 9.255, 22.732], [0.147, 3.127, 13.661], [8.805, 5.091, 19.189], [3.398, 9.209, 20.776], [10.398, 2.71, 22.362], [7.598, 8.221, 15.057], [1.647, 5.375, 21.261], [1.647, 6.814, 22.786], [5.67, 2.993, 17.398], [3.51, 0.004, 17.065], [8.578, 6.551, 15.58], [6.704, 0.84, 15.362], [2.507, 3.315, 14.182], [4.426, 2.164, 14.714], [4.549, 10.461, 15.03], [3.172, 7.546, 17.413], [6.881, 9.272, 18.483], [9.964, 5.012, 14.516], [6.49, 4.162, 13.9]]}, "structure_after_r2SCAN": {"cell_angstrom": [10.5, 10.5, 28.0], "elements": "O O Si O O O O O O O Si O O O Si Si O O Si Si O O Si Si O O Si O Si Si O Si Si Si Si Si O Si Si O Si O Si O O O O O Si O O O O O O Si O O O O O O O Si O O Si O O O O O Hf O O Hf O O O O O Hf Hf Hf O Hf O O O O Hf O O O Hf O O Hf Hf O O O O O O O Hf O O O Hf Hf Hf O O O O O O O O Hf O O O Hf Hf Hf O Hf O Hf O O Hf O O O O Hf Hf Hf O O O O O Sm O Sm O Sm Sm O", "tags": "0101110100101101000010010111110001110000000001010000111101111101111110002112122122111122222122111122112112122111211221212211211212222112112212211111111111", "positions_angstrom": [[8.918, 8.432, 8.393], [3.902, 9.819, 12.45], [9.775, 1.052, 7.159], [8.148, 10.115, 10.154], [0.471, 9.76, 9.96], [5.811, 0.653, 11.034], [4.837, 8.443, 7.991], [9.638, 7.884, 10.861], [6.283, 1.078, 8.607], [0.777, 1.049, 6.572], [5.794, 7.81, 12.499], [5.702, 6.305, 5.562], [1.802, 0.539, 12.756], [4.664, 6.538, 9.946], [7.134, 6.383, 6.435], [2.324, 9.559, 13.082], [3.78, 4.45, 5.308], [2.109, 9.531, 5.447], [1.842, 8.138, 6.288], [5.511, 2.351, 7.961], [6.196, 8.718, 13.771], [2.535, 3.349, 7.261], [4.111, 5.93, 5.958], [8.794, 3.652, 10.513], [6.579, 3.515, 7.738], [1.387, 8.423, 12.458], [0.598, 0.903, 9.902], [2.492, 5.654, 11.441], [10.4, 7.657, 12.309], [9.422, 9.095, 9.82], [4.159, 5.885, 7.582], [8.142, 3.76, 7.46], [2.794, 3.078, 8.83], [0.382, 1.319, 12.897], [1.545, 4.329, 10.975], [6.623, 4.998, 12.482], [8.94, 2.442, 6.86], [2.239, 0.499, 6.145], [9.228, 8.556, 6.802], [8.087, 7.658, 6.033], [5.133, 6.892, 8.425], [8.111, 5.044, 6.435], [3.501, 2.99, 5.997], [4.367, 2.756, 9.03], [4.866, 2.257, 6.487], [10.368, 4.035, 10.954], [2.849, 6.98, 5.639], [5.124, 4.767, 11.813], [3.508, 9.333, 8.32], [3.264, 0.193, 7.426], [6.653, 6.576, 7.977], [2.259, 8.384, 7.857], [6.916, 6.624, 12.545], [10.553, 6.093, 12.582], [9.375, 8.324, 13.353], [4.776, 9.91, 11.048], [0.204, 7.961, 6.345], [2.031, 4.349, 9.427], [7.97, 2.208, 10.511], [4.34, 7.084, 12.533], [5.801, 8.652, 11.123], [2.304, 3.169, 11.733], [8.663, 4.085, 8.971], [7.132, 0.889, 10.053], [3.683, 9.788, 9.865], [7.905, 4.437, 11.653], [4.064, 5.974, 11.353], [1.899, 1.732, 9.377], [9.807, 0.525, 13.806], [9.102, 10.183, 6.55], [2.8, 1.732, 5.214], [9.939, 0.973, 8.779], [10.85, 7.312, 21.84], [6.634, 7.232, 16.123], [9.121, 2.056, 17.575], [7.349, 2.064, 21.842], [2.203, 4.436, 18.458], [2.102, 3.357, 22.214], [3.85, 0.589, 20.452], [5.587, 7.209, 18.524], [10.848, 8.564, 20.256], [3.85, 2.063, 21.84], [4.025, 8.56, 18.18], [2.314, 0.212, 16.412], [-0.031, 1.436, 11.312], [2.139, 5.55, 16.58], [9.1, 0.918, 22.266], [3.85, 5.84, 20.454], [7.351, 5.839, 20.454], [9.098, 8.607, 22.214], [9.1, 4.727, 20.741], [8.618, 2.752, 14.972], [10.85, 5.841, 20.45], [2.098, 0.916, 22.264], [9.051, 0.766, 15.612], [3.144, 1.614, 15.37], [1.956, 5.005, 14.725], [9.32, 5.793, 17.109], [3.85, 7.313, 21.841], [5.599, 0.917, 22.266], [0.71, 6.939, 17.063], [8.562, 9.211, 15.96], [10.849, 0.59, 20.453], [2.082, 9.43, 18.417], [7.377, 4.685, 16.842], [5.6, 6.167, 22.266], [5.513, 5.919, 17.084], [7.349, 8.562, 20.257], [10.849, 3.314, 20.26], [9.149, 9.918, 18.671], [10.599, 8.769, 17.997], [6.626, 2.801, 15.142], [7.351, 7.312, 21.841], [9.026, 7.344, 18.221], [10.771, 4.307, 16.637], [5.595, 3.358, 22.214], [9.096, 3.359, 22.216], [4.032, 4.387, 16.482], [7.35, 0.59, 20.454], [5.495, 9.874, 18.722], [9.102, 6.166, 22.266], [5.6, -0.524, 20.741], [10.83, -0.164, 16.529], [2.116, 1.898, 17.834], [3.849, 3.313, 20.256], [3.921, 3.127, 18.004], [7.454, 3.2, 18.184], [2.098, -0.523, 20.739], [5.519, 4.418, 18.666], [5.599, 4.727, 20.742], [5.599, 8.607, 22.214], [9.098, -0.522, 20.741], [7.349, 3.312, 20.258], [2.651, 9.545, 14.661], [10.873, 2.987, 18.149], [2.098, 8.608, 22.212], [0.743, 2.652, 13.723], [9.181, 4.396, 18.68], [3.85, 8.562, 20.257], [10.85, 2.063, 21.842], [7.988, 7.887, 14.648], [2.099, 4.727, 20.742], [2.098, 6.167, 22.266], [5.851, 2.404, 17.169], [4.122, -0.656, 16.664], [9.02, 6.229, 15.199], [7.009, 0.761, 15.382], [3.1, 3.245, 13.758], [5.236, 2.18, 13.943], [4.902, 10.564, 14.568], [3.624, 6.928, 16.927], [7.268, 8.787, 17.912], [10.178, 4.565, 14.074], [6.623, 4.512, 14.0]]}, "notes_on_the_results": {"known_limit": "Where our DFT code holds a lanthanide's 4f shell in the core, it uses pslibrary's PAW files with an added f projector. That projector was set by agreement with VASP, so a repeat in VASP isn't wholly independent. "}, "run_times": ["melt and quench of 2 cells with the learned potential PET-MAD, 64 runs (154 atoms): 2,962 to 6,970 s each on 4 vCPUs (AMD EPYC).", "r²SCAN relaxation in our DFT code, 128 runs (154 atoms): 125 to 928 s each on 16 vCPUs (AMD EPYC, Intel Xeon).", "HSE06 single point in our DFT code, 4 runs (154 atoms): 391 to 704 s each on 16 vCPUs (AMD EPYC, Intel Xeon)."]}